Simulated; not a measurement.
{"formula": "CsBaCuBr4", "space_group": "P2_1/m", "property": "spin–orbit splittings at the band edges", "method": {"name": "r²SCAN with spin–orbit coupling", "program": "dft", "known_error": "In our tests on 11 semiconductors with no atom heavier than tellurium, r²SCAN's split-off energies were typically 5% under the measured ones (in Carrier and Wei, arXiv:cond-mat/0403409), while its gaps are usually too narrow, and its spin splittings have had only one test against measurement (Sakano et al., arXiv:1205.3005)."}, "notes": ["The bands, and so the gap, were made self-consistent with spin–orbit coupling, with no atom moved.", "The crystal has an inversion, which with time reversal keeps every level twofold, so no band's spins are split.", "Coordinates of k are in the reciprocal axes of the conventional cell.", "The remaining notes are on the crystal's structure and ground state.", "r²SCAN binds monovalent Cu in halides too weakly against divalent Cu and the metal, by 0.3 to 0.5 eV for each Cu atom in our tests against measurement. So it makes the real CuCl, CuBr and CuI unstable, and halides with less Cu too stable.", "r²SCAN+rVV10 puts Cu's and Ag's filled d levels too high, so such a compound's gap is typically 1 to 2 eV too narrow, and can close."], "values": {"r²SCAN_gap_without_the_coupling_eV": 3.04, "r²SCAN_gap_with_the_coupling_eV": 3.03, "valence_top_at": "zone-boundary point k = (0.5, 0, 0)", "conduction_bottom_at": "Γ", "valence_spin_splitting_meV": 0, "valence_spin_splitting_coefficient_α_eV_Å": 0, "conduction_spin_splitting_meV": 0, "conduction_spin_splitting_coefficient_α_eV_Å": 0}, "structure": {"cell": {"a": 6.577, "b": 7.492, "c": 10.254, "beta": 114.02}, "sites": [["Cs", "2e", 0.2178, 0.25, 0.4272], ["Ba", "2e", 0.2815, 0.25, 0.9502], ["Cu", "2e", 0.6833, 0.25, 0.7964], ["Br", "2e", 0.8654, 0.25, 0.6383], ["Br", "2e", 0.8847, 0.25, 0.0568], ["Br", "4f", 0.4438, 0.5129, 0.7587]], "relaxed_in": "r²SCAN+rVV10", "starting_structure": "a calculated one from the Alexandria database"}, "ground_state": {"method": "r²SCAN+rVV10", "program": "dft", "energy_above_hull_meV_per_atom": 8, "magnetic_order": "none"}, "notes_on_the_results": {"notes": ["Without the coupling, neither edge is a threefold level that lies clear of the other bands, so no split-off energy is given."]}, "run_times": {"this_property": ["r²SCAN single point (14 atoms, 24 k-points): 17 s on 4 vCPUs (Intel Xeon).", "r²SCAN single point (14 atoms, 90 k-points): 15 s on 16 vCPUs (Intel Xeon).", "r²SCAN single point with band energies (14 atoms, 24 k-points, bands at 81 k-points): 9 s on 16 vCPUs (AMD EPYC).", "r²SCAN single point with band energies (14 atoms, 24 k-points, bands at 21 k-points): 11 s on 4 vCPUs (AMD EPYC).", "r²SCAN+SOC single point with band energies (14 atoms, 24 k-points, with a search for the band edges over many further k-points): 11 s on 16 vCPUs (AMD EPYC).", "Together these used 11 vCPU-minutes."]}}